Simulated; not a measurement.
{"formula": "K2TlNpS4", "space_group": "P2/m", "property": "relaxed structure and formation energy", "method": {"name": "r²SCAN+rVV10", "program": "dft", "known_error": "On compounds of Pa to Cm in our tests, with or without rVV10, it missed over 50 measured formation enthalpies by 0.07 to 0.08 eV per atom and 147 volumes by 2.2% on average."}, "notes": ["A learned potential took the relaxation's first steps, and DFT finished it. No distortion of lower symmetry was looked for, except any that an order of spins or orbitals brings, so the crystal may be unstable against one.", "The values with spin–orbit coupling rest on a further run, with no atom moved and the spins started along c. All the others leave it out. With Pa to Cm we haven't tested the coupling's effect on the formation energy against measurement, and it can differ much between functionals and between programs.", "The hull is built from a list of measured and predicted phases of these elements, in the same method. Most of those were relaxed by a learned potential and then loosely by DFT, which in a few left the potential's cell as it was.", "In our tests the cohesive energies of Th to Cm missed by up to 1 eV per atom.", "Without spin–orbit coupling, which lowers free atoms of Tl, Pb, Bi and Po, the cohesive energy is too high.", "A label such as K1 counts that element's sites, in the structure's order.", "The formation energy is relative to bcc K, hcp Tl, α-Np and orthorhombic S₈.", "Our list of phases has no other structure of this formula, so none was compared.", "A partly filled 5f shell has several states in r²SCAN, and a calculation can end in one that is up to 0.1 eV per atom above the lowest, with another gap and another ranking of the magnetic orders.", "The moments on neptunium are the spins alone, without the orbital moment, which opposes the spin and is usually as large or larger. The real moments on neptunium, and their order, may be quite different, or they may vanish.", "Neptunium has no stable isotope, so this crystal is radioactive.", "r²SCAN+rVV10 can choose the wrong magnetic order, or give one to a crystal that really has none."], "values": {"formation_energy_eV_per_atom": -1.342, "energy_above_hull_meV_per_atom": 76, "cohesive_energy_eV_per_atom": 4.02, "band_gap_eV": 0.43, "gap_is_direct": false, "least_direct_gap_eV": 0.55, "density_g_per_cm3": 4.91, "volume_Å3_per_atom": 27.38, "magnetic_order": "antiferromagnetic", "kind_of_order_is_decided_in_this_method": true, "net_moment_μB_per_formula_unit": 0.0, "formation_energy_with_spin_orbit_eV_per_atom": -1.33, "band_gap_with_spin_orbit_eV": 0.46, "dimensions_of_bonding": 3, "is_polar": false, "nearest_neighbours_Å": {"Np–S": 2.55, "Tl–S": 3.0, "K–S": 3.08}, "neighbours": {"K1": "6 S (4 at 3.29 and 2 at 3.52 Å) [KS₆ octahedron, angles 78 to 102°]", "K2": "6 S (2 at 3.08 and 4 at 3.09 Å) [KS₆ octahedron, angles 76 to 104°]", "Tl": "6 S (4 at 3.00 and 2 at 3.03 Å) [TlS₆ octahedron, angles 76 to 104°]", "Np": "6 S (2 at 2.55 and 4 at 2.75 Å) [NpS₆ octahedron, angles 83 to 97°]", "S1": "1 Np at 2.55 Å, 2 Tl at 3.00 Å and 3 K (2 at 3.09 and 1 at 3.52 Å)", "S2": "2 Np at 2.75 Å (97° apart), 1 Tl at 3.03 Å and 3 K (1 at 3.08 and 2 at 3.29 Å)"}, "lowest_mixture_of_other_formulas": [{"formula": "K2NpS3", "space_group": "C2/m", "share_of_atoms": 0.571, "formation_energy_eV_per_atom": -1.769, "structure_is_from": "Alexandria"}, {"formula": "KTlS2", "space_group": "I4/mcm", "share_of_atoms": 0.214, "formation_energy_eV_per_atom": -0.794, "structure_is_by_analogy": true}, {"formula": "Tl4NpS4", "space_group": "C2/m", "share_of_atoms": 0.161, "formation_energy_eV_per_atom": -0.96, "structure_is_from": "Alexandria"}, {"formula": "KNp2S6", "space_group": "Immm", "share_of_atoms": 0.054, "formation_energy_eV_per_atom": -1.556, "structure_is_by_analogy": true}], "energy_above_that_mixture_meV_per_atom": 76}, "structure": {"cell": {"a": 7.484, "b": 4.121, "c": 7.486, "beta": 108.42}, "sites": [["K", "1a", 0, 0, 0], ["K", "1f", 0, 0.5, 0.5], ["Tl", "1e", 0.5, 0.5, 0], ["Np", "1g", 0.5, 0, 0.5], ["S", "2m", 0.2967, 0, 0.7168], ["S", "2n", 0.2945, 0.5, 0.2904]], "relaxed_in": "r²SCAN+rVV10", "before_relaxation": {"source": "a calculated one from the Alexandria database", "space_group": "P2/m", "cell": {"a": 7.584, "b": 4.146, "c": 7.709, "beta": 108.97}, "sites": [["K", "1a", 0, 0, 0], ["K", "1f", 0, 0.5, 0.5], ["Tl", "1e", 0.5, 0.5, 0], ["Np", "1g", 0.5, 0, 0.5], ["S", "2m", 0.2993, 0, 0.7052], ["S", "2n", 0.3001, 0.5, 0.2988]]}}, "notes_on_the_results": {"notes": ["Through its 6 S, Tl shares edges with 2 Tl and 4 Np. Through its 6 S, Np shares edges with 4 Tl and 2 Np. That count leaves out K.", "Its gap is called direct or indirect in the zone of the magnetic cell, which is twice as large as the crystal's primitive cell and folds its bands. r²SCAN puts the filled 5f levels of neptunium too high and the empty ones too low, so the real gap may be much wider than r²SCAN's.", "Spin–orbit coupling changes the gap by at most a third, and on average narrows the direct gaps by under a third of the least one, so the bands are taken not to be inverted by it."]}, "run_times": {"relaxation_and_ground_state": ["The learned potential PET-OMat, first guess at the structure, which DFT may not use (8 atoms): 6 s on 4 vCPUs (AMD EPYC).", "r²SCAN+rVV10 single point, 7 runs (8 atoms): from 25 s (54 k-points, light settings) to 68 s (60 k-points, spin-polarised, light settings) on 4 vCPUs (Intel Xeon), summing to 6.2 min.", "r²SCAN+rVV10 single point, 8 runs (spin-polarised): from 7 s (16 atoms, 3×3×3 k-mesh, light settings) to 65 s (16 atoms, 36 k-points, light settings) on 16 vCPUs, summing to 4.5 min.", "r²SCAN+rVV10 relaxation, 4 runs (spin-polarised): from 31 s (16 atoms, 100 k-points, 2 steps) to 2.4 min (16 atoms, 48 k-points, 9 steps) on 16 vCPUs, summing to 4.9 min.", "r²SCAN+rVV10 single point with band energies, 3 runs (16 atoms, spin-polarised): from 17 s (30 k-points, bands at 12 k-points) to 43 s (100 k-points, bands at 28 k-points) on 16 vCPUs, summing to 94 s.", "r²SCAN+rVV10+SOC single point with band energies, 2 runs (16 atoms, 30 k-points): 4.3 min (bands at 12 k-points) and 8.6 min (with a search for the band edges over many further k-points) on 16 vCPUs.", "Together these used 6.8 vCPU-hours."]}}